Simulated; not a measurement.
{"formula": "K2ReH9", "space_group": "P-62m", "property": "the gap in a hybrid that is tuned to an exact condition in this crystal", "method": {"name": "an optimally tuned hybrid, starting from the crystal as relaxed in r²SCAN", "program": "Our DFT code; Quantum ESPRESSO 7.5 and the patched development version 8.0dev_s227 for the tuning; Wannier90 4.0.3", "run_in": "an optimally tuned hybrid with spin–orbit coupling", "in_general": "It is a PBE-based variant of Wing et al.'s hybrid (arXiv:2012.03278). Exact exchange has a share 1/ε∞ at long range. At short range it is tuned until removing an electron from a valence Wannier function costs its level's depth. Elements beyond Ni bring spin–orbit coupling. On 16 simple solids' measured cells, ours missed measured gaps by 0.13 eV on average, 0.4 at worst, allowing for omitted zero-point motion. Quantum ESPRESSO gives the energies, Wannier90 the function, pydefect the images' term and our DFT code the bands. Our own scripts find the share and the function's level and spread, and take spin–orbit coupling and off-mesh edges from a simpler hybrid.", "caveats": ["With r²SCAN's permittivity in place of a hybrid's, this version's gaps lay 0.1 eV under the published method's on average in 16 solids, and 0.3 eV under at most."]}, "notes": ["The crystal as relaxed in r²SCAN was calculated, with no atom moved, in a hybrid based on PBE whose share of exact exchange changes smoothly with the distance between electrons, from one value to another, and is half-way at 1.3 Å. That distance, set by a range parameter of 0.2 per bohr, is held fixed. Quantum ESPRESSO and Wannier90 tuned the share, and our DFT code gave the bands.", "None of the solids behind this hybrid's stated error has an element beyond Ba, so its error here may be larger.", "This is the gap of a rigid lattice. Zero-point motion narrows MgO's by 0.5 eV and LiF's by 1.2 (Miglio et al., arXiv:2011.12765; Engel et al., arXiv:2205.04265)."], "structure": {"cell": {"a": 9.508, "c": 5.516}, "sites": [["K", "3f", 0.408, 0, 0], ["K", "3g", 0.7372, 0, 0.5], ["Re", "1a", 0, 0, 0], ["Re", "2d", "1/3", "2/3", 0.5], ["H", "3f", 0.8241, 0, 0], ["H", "6i", 0.1271, 0, 0.2155], ["H", "6k", 0.1435, 0.51, 0.5], ["H", "12l", 0.2228, 0.6909, 0.2786]], "relaxed_in": "r²SCAN", "starting_structure": "a measured one from the Crystallography Open Database"}, "values": {"band_gap_by_the_optimally_tuned_hybrid_in_eV": 8.0, "excess_of_the_least_direct_gap_over_the_band_gap_by_the_optimally_tuned_hybrid_in_eV": 0.1, "tuned_share_of_exact_exchange_at_short_range_in_%": 36.7, "spread_of_the_Wannier_function_that_it's_tuned_on_in_Å²": 2.28}, "notes_on_the_results": {"notes": ["At long range the share is 37.2%, the inverse of the electronic permittivity, which by perturbation theory in r²SCAN is 2.69, the mean of the principal values 2.68, 2.69 and 2.69.", "The share at short range was tuned on a Wannier function of the topmost isolated valence bands (8 per formula unit), the one whose mean level was highest in a first trial. Its centre is 0.66 Å from H and 1.05 Å from Re, and its spread is 2.28 Å².", "In exact theory, taking an electron out of the highest filled level costs just that level's depth. A solid's bands are too spread out to show whether a hybrid obeys this, so it is asked of the function. In a cell of 72 atoms, with 0.81 eV added for the hole's periodic images, taking the electron out cost 0.04 eV more than the depth at a share of 35%, and 0.05 eV less than the depth at a share of 39%. A straight line through those gives the tuned share, 36.7%. An error of a tenth in the images' term would move that by 3.7 points.", "Band gap in the tuned hybrid, with spin–orbit coupling: 8.00 eV, indirect, from a point near k = (0.17, 0, 0.5) to Γ. The least direct gap is 8.10 eV, at a point near k = (0.5, 0, 0.33). Without the coupling the band gap is 8.13 eV. The change that the coupling makes was found on a coarser k-mesh. Here k is in the reciprocal axes of the conventional cell."]}, "run_times": {"this_calculation": ["Our DFT code, r²SCAN DFPT permittivity and Born charges with their ground state (36 atoms, 36 k-points, further k-points of its own for the field's response): 10 s on 16 vCPUs (AMD EPYC).", "pydefect, image-charge correction: 2 s on 4 vCPUs (AMD EPYC).", "Our DFT code, PBE-based global hybrid single point with band energies, 2 runs (36 atoms): 62 s (16 k-points, bands at 2 k-points) and 72 s (12 k-points, bands at 4 k-points) on 16 vCPUs (AMD EPYC).", "Our DFT code, range-separated hybrid single point, 2 runs (36 atoms): 61 s (16 k-points) and 76 s (12 k-points) on 16 vCPUs.", "Our DFT code, PBE-based global hybrid+SOC single point with band energies (36 atoms, 12 k-points, bands at 4 k-points): 2.0 min on 32 vCPUs (AMD EPYC)."]}}